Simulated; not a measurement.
{"formula": "RbBiMnTe3", "space_group": "P2_1/m", "property": "magnetic ground state among collinear orders", "method": {"name": "r²SCAN+rVV10", "program": "dft", "known_error": "On insulators without a U in our tests, it told rightly whether a magnet has a net moment or is an antiferromagnet in 124 of 135, missed measured ordered moments by 0.4 μB on average, and gave an order to 9 of 22 that really have none. Its competing phases and elements may have used any of our builds. Put on one zero, their energies agreed within 0.13 meV per atom in nine of ten, but about one magnetic run in fifty ended in another state."}, "notes": ["The moments are spins alone, and a site's is that within a sphere whose radius is about 0.4 of its atom's shortest bond.", "The values with spin–orbit coupling rest on a further run, with no atom moved and the spins started along c. All the others leave it out.", "Without spin–orbit coupling, the gap in r²SCAN+rVV10 of a compound of Pb, Bi or Po can be far wider than the real one, as it is in PbTe and Bi₂Te₃.", "With spin–orbit coupling a gap in r²SCAN+rVV10 is usually too narrow, so it needn't be nearer the real one than the gap without."], "caution": "Some of these results are doubtful; see the notes after them.", "structure": {"cell": {"a": 9.983, "b": 4.484, "c": 10.403, "beta": 107.25}, "sites": [["Rb", "2e", 0.2006, 0.25, 0.2405], ["Bi", "2e", 0.6687, 0.25, 0.1286], ["Mn", "2e", 0.0776, 0.25, 0.601], ["Te", "2e", 0.1118, 0.25, 0.8703], ["Te", "2e", 0.539, 0.25, 0.8313], ["Te", "2e", 0.7981, 0.25, 0.4693]], "relaxed_in": "r²SCAN+rVV10", "starting_structure": "a calculated one from the Alexandria database"}, "values": {"magnetic_order": "antiferromagnetic", "kind_of_order_is_decided_in_this_method": true, "net_moment_μB_per_formula_unit": 0.0, "site_moments_μB": {"Mn": [4.29, -4.29]}, "with_spin_orbit": {"sizes_of_spin_moments_μB": {"Mn": 4.28}}, "without_it_on_the_same_k_points": {"sizes_of_spin_moments_μB": {"Mn": 4.29}}, "list_of_orders": [{"order": "the ground state's order (spins opposed in all of the Mn–Mn pairs at 3.28 Å, all at 9.10 Å and none at 9.44 Å)", "energy_meV_per_magnetic_atom": -134}, {"order": "spins opposed in all of the Mn–Mn pairs at 3.28 Å, none at 9.10 Å and all at 9.44 Å", "energy_meV_per_magnetic_atom": -134}, {"order": "spins opposed in all of the Mn–Mn pairs at 3.28 Å, all at 9.10 Å and all at 9.44 Å", "energy_meV_per_magnetic_atom": -133}, {"order": "spins opposed in all of the Mn–Mn pairs at 3.28 Å, none at 9.10 Å and none at 9.44 Å", "energy_meV_per_magnetic_atom": -133}, {"order": "parallel spins", "energy_meV_per_magnetic_atom": 0}]}, "ground_state": {"method": "r²SCAN+rVV10", "program": "dft", "energy_above_hull_meV_per_atom": 10}, "notes_on_the_results": {"notes": ["By their coarse meshes of k-points, the list's energies can be several meV off.", "Spins are opposed in all of the Mn–Mn pairs at 3.15 Å and in none at 4.48 Å. The spins form (102) layers 1.7 to 2.2 Å apart, two up and two down.", "This is the lowest state found from nine collinear starts. The list's distances and energies, per Mn, are from rougher runs with fewer k-points, on the structure relaxed from parallel spins. With the two compared states relaxed and with the full k-points, this state lies 153 meV per Mn below parallel spins. The list leaves out further states, from −98 up.", "The ground state's band edges weren't searched for again with spin–orbit coupling, so its gap with that may be too wide."]}}